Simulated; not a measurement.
{"formula": "Sc2IBr2", "space_group": "C2/m", "property": "spin–orbit splittings at the band edges", "method": {"name": "r²SCAN with spin–orbit coupling", "program": "dft", "known_error": "In our tests on 11 semiconductors with no atom heavier than tellurium, r²SCAN's split-off energies were typically 5% under the measured ones (in Carrier and Wei, arXiv:cond-mat/0403409), while its gaps are usually too narrow, and its spin splittings have had only one test against measurement (Sakano et al., arXiv:1205.3005)."}, "notes": ["The bands, and so the gap, were made self-consistent with spin–orbit coupling, with no atom moved.", "The crystal has an inversion, which with time reversal keeps every level twofold, so no band's spins are split.", "Coordinates of k are in the reciprocal axes of the conventional cell."], "caution": "The crystal's structure or ground state is in some doubt; see the notes after the results.", "values": {"r²SCAN_gap_without_the_coupling_eV": 0.56, "r²SCAN_gap_with_the_coupling_eV": 0.56, "valence_top_at": "Γ", "conduction_bottom_at": "near k = (0.02, 0.45, −0.5)", "valence_spin_splitting_meV": 0, "valence_spin_splitting_coefficient_α_eV_Å": 0, "conduction_spin_splitting_meV": 0, "conduction_spin_splitting_coefficient_α_eV_Å": 0}, "structure": {"cell": {"a": 17.271, "b": 3.718, "c": 9.982, "beta": 110.74}, "sites": [["Sc", "4i", 0.081, 0, 0.2457], ["Sc", "4i", 0.4225, 0, 0.035], ["I", "4i", 0.0797, 0, 0.7336], ["Br", "4i", 0.1951, 0, 0.1251], ["Br", "4i", 0.353, 0, 0.5566]], "relaxed_in": "r²SCAN+rVV10", "starting_structure": "a calculated one from the Open Quantum Materials Database"}, "ground_state": {"method": "r²SCAN+rVV10", "program": "dft", "energy_above_hull_meV_per_atom": 12, "magnetic_order": "none"}, "notes_on_the_results": {"notes": ["Without the coupling, neither edge is a threefold level that lies clear of the other bands, so no split-off energy is given.", "The remaining notes are on the crystal's structure and ground state.", "At its size, the gap in r²SCAN+rVV10 is typically 20 to 40% too narrow, by our tests, and can be under half the real one."]}, "run_times": {"this_property": ["r²SCAN single point, 2 runs (10 atoms): 12 s (36 k-points) and 19 s (144 k-points) on 4 vCPUs (Intel Xeon).", "r²SCAN single point with band energies (10 atoms, 90 k-points, bands at 140 k-points): 17 s on 16 vCPUs (Intel Xeon).", "r²SCAN single point with band energies (10 atoms, 90 k-points, bands at 38 k-points): 44 s on 4 vCPUs (Intel Xeon).", "r²SCAN+SOC single point with band energies (10 atoms, 60 k-points, with a search for the band edges over many further k-points): 24 s on 16 vCPUs (Intel Xeon).", "Together these used 16 vCPU-minutes."]}}